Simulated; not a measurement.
{"material": "amorphous In₆₂Al₃₈ oxide", "nominal_atomic_percent": {"Al": 15.2, "In": 24.8, "O": 60.0}, "how_its_cells_were_made": "The learned potential PET-MAD-S 1.6 cooled 6 melts of about 100 atoms (starting temperature 3400 to 3900 K) at 74 to 85 K/ps, with its pressure corrected to DFT's, to 45% of their starting temperature, and then to 300 K in a few ps. VASP, in r²SCAN+rVV10 without spin, then relaxed each glass's atoms and volume at 0 K. Springs kept the hot anions from pairing. So fast a quench leaves more disorder than a real glass has, and the composition may really crystallise or unmix.", "cells": 6, "density": {"method": "The volume that VASP's r²SCAN+rVV10 gave after the learned potential's quench.", "known_error": "It was 4% from the measured density (root mean square) in 45 oxide glasses and dense films.", "g_per_cm3": 5.6}, "thermal_conductivity": {"method": "Calculated by the harmonic theory of Allen and Feldman, in r²SCAN+rVV10 without spin, by our plane-wave PAW DFT code. That relaxed each cell's atoms again at its volume, to 0.003 eV/Å, and found its force constants by perturbation theory, at 500 eV and Γ. They were interpolated to 4×4×4 wavevectors, with the long-ranged forces of the Born charges. A mode's diffusivity sums its couplings to the others by the heat flux, and we gave that sum's delta function a Gaussian's standard deviation of 1.2 meV, which is four spacings of the lower half of the modes. The modes have Bose–Einstein statistics, and the structure is frozen at every temperature. Anharmonicity, the long free paths of sound waves, any electrons' heat and a film's interfaces are left out.", "known_error": "It usually reads low, and it failed its check on films. For about 55 bulk oxide glasses at room temperature, it gave a median 0.8 of the measured value, and 0.65 to 1.1 for eight in ten. About a quarter of those were measured as diffusivities, which we multiplied by our own heat capacities. For 19 oxide and nitride films the median was 0.8 too, but that range was 0.5 to 1.6, and it predicted the changes between one laboratory's films no better than assuming none. In–Zn and In–Ga–Zn oxides read 0.45 to 0.75, and no oxide of Hf or Zr could be checked. Other temperatures are nearly unchecked, and the cold values can be much lower still, as Si₃N₄'s was at 100 K.", "numerical_tests": "In tests on three to fourteen oxide cells each, other k-points, a higher cutoff or HSE06 moved the value at 300 K by under 2%. Twice the atoms moved Al₂O₃'s by 2%, and SiO₂'s by −1 ± 8%. VASP's force constants, with our own sum, agreed within 3% in two cells.", "at_300_k_w_per_m_k": 0.786, "its_standard_error_over_the_cells": 0.008, "by_cell_at_300_k_w_per_m_k": {"1": 0.772, "2": 0.765, "3": 0.816, "4": 0.772, "5": 0.793, "6": 0.799}, "thermal_diffusivity_at_300_k_mm2_per_s": 0.322, "by_temperature_w_per_m_k": {"100 K": 0.406, "150 K": 0.552, "200 K": 0.657, "250 K": 0.732, "300 K": 0.786, "400 K": 0.853, "500 K": 0.89, "600 K": 0.912}}, "minimum_thermal_conductivity": {"method": "Cahill and Pohl's formula, for comparison, with the speeds of sound from Voigt's averages of VASP's r²SCAN+rVV10 elastic constants. For those a learned potential proposed how the ions follow a strain.", "known_error": "For about 75 oxides and nitrides, the value at 300 K was a median 1.0 times the measured one, and 0.7 to 1.6 for eight in ten. Such cells' Young's moduli average about a fifth under the measured ones, so the speeds are probably a tenth low.", "longitudinal_and_transverse_speeds_km_per_s": [5.39, 2.8], "at_300_k_w_per_m_k": 1.0, "at_high_temperature_w_per_m_k": 1.1}, "thermodynamics": {"method": "Our harmonic sums over the same r²SCAN+rVV10 modes of our DFT code, at constant volume.", "known_error": "They weren't checked against measurements. They leave out anharmonicity, expansion, the glass transition and the configurational entropy.", "heat_capacity_j_per_g_k": {"100 K": 0.178, "150 K": 0.267, "200 K": 0.339, "250 K": 0.395, "300 K": 0.436, "400 K": 0.49, "500 K": 0.521, "600 K": 0.541}, "vibrational_entropy_at_300_k_j_per_k_and_mole_of_atoms": 19.3, "zero_point_energy_mev_per_atom": 71.5}, "vibrations": {"method": "Our sums over the same harmonic r²SCAN+rVV10 modes and Allen–Feldman diffusivities of our DFT code, with the cells pooled. A participation ratio is 1 where all atoms share a mode's energy equally.", "known_error": "They weren't checked against measurements. In four cells of various glasses, VASP's wavenumbers agreed within about 5 cm⁻¹ (root mean square). So small a cell describes the lowest band poorly, and overstates a localised mode's participation ratio.", "columns": ["per cent of the modes", "their mean diffusivity in mm²/s", "per cent of the conductivity at 300 K", "their mean participation ratio at Γ", "per cent of the infrared intensity at Γ, by the Born charges of every cell"], "by_wavenumber_per_cm": {"0 to 50": [1.6, 0.862, 5.8, 0.15, 0.2], "50 to 100": [7.7, 0.486, 15.5, 0.22, 1.2], "100 to 150": [9.6, 0.418, 16.4, 0.27, 2.1], "150 to 200": [8.6, 0.369, 12.5, 0.34, 3.9], "200 to 250": [7.4, 0.305, 8.6, 0.39, 4.0], "250 to 300": [6.8, 0.266, 6.5, 0.39, 5.8], "300 to 350": [7.0, 0.273, 6.5, 0.37, 6.6], "350 to 400": [6.9, 0.272, 6.0, 0.35, 6.5], "400 to 450": [6.6, 0.269, 5.4, 0.32, 8.8], "450 to 500": [6.4, 0.26, 4.6, 0.32, 11.1], "500 to 550": [5.9, 0.256, 3.9, 0.29, 10.1], "550 to 600": [5.4, 0.225, 2.8, 0.25, 7.1], "600 to 650": [4.9, 0.186, 1.9, 0.21, 7.8], "650 to 700": [4.2, 0.152, 1.2, 0.17, 5.9], "700 to 750": [4.1, 0.15, 1.0, 0.15, 6.1], "750 to 800": [2.8, 0.138, 0.6, 0.11, 5.1], "800 to 850": [2.5, 0.132, 0.4, 0.09, 4.3], "850 to 900": [1.3, 0.099, 0.1, 0.05, 2.5], "900 to 950": [0.4, 0.031, 0.0, 0.04, 0.7], "950 to 1000": [0.1, 0.025, 0.0, 0.03, 0.3]}}, "dielectric_response": {"method": "Perturbation theory in r²SCAN+rVV10 by our DFT code, on a shifted 2×2×2 mesh, with the ions' part from the harmonic modes at Γ. One soft mode can dominate that part in a cell, so these are medians over every cell.", "known_error": "These weren't themselves checked against measurements. In 356 oxide cells both constants were a median 2% above those of a method in VASP, whose static constant erred by about 25% against measured oxides. That one was 1.6 to 1.8 times too high for five of nine films with much La or Zr, and only 0.4 to 0.6 of the four highest measured constants, those of Nb₂O₅, SrTa₂O₆, LaLuO₃ and a bismuth borate.", "electronic_dielectric_constant": 3.78, "static_dielectric_constant": 13.6, "mean_born_charges_e": {"Al": 2.81, "In": 3.19, "O": -2.03}}, "run_times": ["r²SCAN+rVV10 relaxation, perturbation theory with a field and Allen–Feldman sums in our DFT code, 6 runs (100 atoms): 416 to 545 s each on 16 vCPUs (AMD EPYC)."]}